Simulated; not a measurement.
{"formula": "MgGa2Al2", "space_group": "I4/mmm", "property": "plasma frequency and Fermi velocity", "method": {"name": "r²SCAN", "program": "The DFT code and BoltzTraP2 26.3.1", "known_error": "In our tests on 28 metals, its plasma frequencies missed the measured ones by 13% in the median and were mostly too high, most of all in the magnets Fe and FeSn, at 1.7 and 2.6 times the measured."}, "notes": ["BoltzTraP2 interpolated the bands from 1237 irreducible k-points. The sums over the Fermi surface are at 300 K, without spin–orbit coupling. The plasma frequency is Drude's, unscreened. All electrons are taken to have one mean free path λ, which isn't calculated. Correlations that make electrons heavier are left out."], "values": {"plasma_frequency_eV": 6.39, "rms_fermi_velocity_1e5_m_per_s": 10.1, "resistivity_times_mean_free_path_1e-16_ohm_m2": 12.9, "lowest_plasma_frequency_eV": 4.84, "highest_plasma_frequency_eV": 7.04, "resistivity_times_mean_free_path_along_best_axis_1e-16_ohm_m2": 10.8, "resistivity_times_mean_free_path_along_worst_axis_1e-16_ohm_m2": 21.1}, "structure": {"cell": {"a": 4.104, "c": 11.031}, "sites": [["Mg", "2a", 0, 0, 0], ["Ga", "4e", 0, 0, 0.3915], ["Al", "4d", 0, 0.5, 0.25]], "relaxed_in": "r²SCAN", "starting_structure": "a calculated one from the Alexandria database"}, "ground_state": {"method": "r²SCAN", "program": "dft", "energy_above_hull_meV_per_atom": 58, "magnetic_order": "none"}, "notes_on_the_results": {"notes": ["The plasma frequency is 7.04 eV in the ab plane and 4.84 along c, with a root mean square of 6.39. On their own k-mesh, these sums have 0.28 states per eV and atom at the Fermi level.", "The resistivity times λ is 10.8 × 10⁻¹⁶ Ω m² in the ab plane and 21.1 along c, with a harmonic mean of 12.9."]}, "run_times": {"this_property": ["r²SCAN single point with band energies, 5 runs (5 atoms, 512 k-points): from 9 s (bands at 89 k-points) to 18 s (bands at 320 k-points) on 4 vCPUs (AMD EPYC), summing to 70 s.", "r²SCAN single point with band energies, 2 runs (5 atoms, 512 k-points): 8 s (bands at 525 k-points) and 11 s (bands at 1,237 k-points) on 16 vCPUs.", "BoltzTraP2, band interpolation and Boltzmann transport, 4 runs (5 atoms, 4 bands): from 13 s (89 irreducible k-points) to 20 s (1,237 irreducible k-points) on 4 vCPUs (AMD EPYC), summing to 61 s.", "Together these used 14 vCPU-minutes."]}}